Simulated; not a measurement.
{"material": "amorphous Ta₅₄Nb₃₆Si₁₀ oxide", "nominal_atomic_percent": {"Nb": 10.43, "O": 71.01, "Si": 2.9, "Ta": 15.65}, "how_its_cells_were_made": "The learned potential PET-MAD-S 1.6 cooled 6 melts of about 100 atoms (starting temperature 3900 to 4400 K) at 87 to 98 K/ps, with its pressure corrected to DFT's, to 45% of their starting temperature, and then to 300 K in a few ps. VASP, in r²SCAN+rVV10 without spin, then relaxed each glass's atoms and volume at 0 K. Springs kept the hot anions from pairing. So fast a quench leaves more disorder than a real glass has, and the composition may really crystallise or unmix.", "cell": "Number 6 of 6. One cell's values scatter about the glass's.", "atoms_in_the_cell": {"Nb": 10, "O": 71, "Si": 3, "Ta": 16}, "structure": {"method": "A learned potential's quench, last relaxed in r²SCAN+rVV10 by our DFT code.", "cubic_cell_side_angstrom": 11.316, "positions_angstrom": {"Nb": [[0.52, 9.84, 1.03], [5.58, 8.73, 11.01], [8.62, 9.3, 0.8], [10.99, 10.2, 5.35], [7.28, 5.33, 3.25], [11.11, 4.46, 5.16], [1.09, 7.39, 9.79], [4.47, 3.38, 8.56], [2.33, 1.78, 4.54], [4.97, 5.59, 5.68]], "O": [[3.58, 11.14, 3.96], [6.83, 3.52, 2.7], [0.79, 10.29, 3.96], [10.28, 5.12, 0.24], [11.12, 8.11, 5.63], [2.55, 3.21, 8.77], [8.7, 1.56, 9.7], [3.14, 2.3, 2.39], [6.73, 2.05, 0.14], [2.52, 8.61, 4.9], [8.8, 7.48, 0.38], [0.98, 5.83, 5.69], [6.21, 10.04, 4.04], [2.22, 10.84, 1.66], [8.56, 1.05, 3.44], [9.51, 3.28, 4.72], [6.89, 1.39, 5.32], [2.2, 1.68, 10.88], [8.76, 2.16, 7.17], [1.52, 3.27, 5.19], [4.72, 4.22, 1.24], [1.32, 0.78, 8.57], [6.09, 6.39, 2.23], [9.79, 5.9, 5.13], [8.05, 7.86, 6.51], [4.59, 4.8, 9.87], [9.8, 10.08, 10.73], [3.12, 10.29, 7.99], [2.15, 0.7, 6.09], [10.35, 0.64, 5.61], [1.43, 8.55, 2.12], [4.63, 4.59, 4.0], [9.12, 2.69, 1.44], [10.68, 6.76, 9.67], [4.36, 1.41, 8.62], [6.02, 9.37, 7.92], [8.28, 7.06, 8.99], [8.93, 4.42, 9.25], [6.67, 8.91, 1.38], [6.64, 0.37, 9.28], [7.4, 9.43, 10.33], [4.62, 10.06, 10.22], [8.01, 11.19, 1.09], [0.57, 3.07, 1.19], [6.36, 3.01, 9.0], [0.03, 2.69, 9.54], [4.52, 7.31, 0.43], [5.82, 1.3, 2.74], [0.06, 0.38, 0.9], [3.37, 6.4, 6.06], [5.86, 6.3, 7.28], [2.01, 6.25, 10.67], [7.89, 7.54, 3.65], [8.97, 5.23, 2.56], [6.94, 5.24, 5.06], [5.84, 7.37, 9.75], [5.05, 11.25, 6.44], [1.01, 1.4, 3.32], [1.79, 7.58, 8.0], [7.17, 5.41, 11.14], [4.25, 8.78, 2.62], [10.77, 3.9, 7.06], [1.05, 9.09, 10.72], [9.07, 10.36, 7.9], [0.75, 10.02, 6.98], [5.37, 7.34, 4.72], [9.35, 9.57, 4.67], [0.07, 4.56, 3.3], [4.33, 2.14, 4.63], [10.15, 9.33, 1.88], [4.63, 3.99, 6.85]], "Si": [[1.56, 2.12, 9.45], [7.04, 1.88, 9.9], [1.85, 11.12, 7.42]], "Ta": [[1.69, 7.47, 6.15], [8.54, 10.84, 9.49], [9.85, 3.07, 8.43], [9.17, 7.68, 5.09], [2.65, 9.58, 3.23], [5.33, 5.59, 0.09], [5.41, 0.38, 4.67], [8.98, 6.03, 10.42], [1.55, 1.5, 1.37], [6.81, 7.67, 8.01], [5.98, 8.29, 3.28], [7.64, 1.53, 1.87], [8.8, 1.69, 5.28], [4.84, 3.1, 2.84], [10.35, 4.07, 1.74], [4.88, 10.93, 8.34]]}}, "density": {"method": "The volume that VASP's r²SCAN+rVV10 gave after the learned potential's quench.", "known_error": "It was 4% from the measured density (root mean square) in 45 oxide glasses and dense films.", "g_per_cm3": 5.78}, "thermal_conductivity": {"method": "Calculated by the harmonic theory of Allen and Feldman, in r²SCAN+rVV10 without spin, by our plane-wave PAW DFT code. That relaxed the cell's atoms again at its volume, to 0.003 eV/Å, and found its force constants by perturbation theory, at 500 eV and Γ. They were interpolated to 4×4×4 wavevectors, with the long-ranged forces of the Born charges. A mode's diffusivity sums its couplings to the others by the heat flux, and we gave that sum's delta function a Gaussian's standard deviation of 1.1 meV, which is four spacings of the lower half of the modes. The modes have Bose–Einstein statistics, and the structure is frozen at every temperature. Anharmonicity, the long free paths of sound waves, any electrons' heat and a film's interfaces are left out.", "known_error": "It usually reads low, and it failed its check on films. For about 55 bulk oxide glasses at room temperature, it gave a median 0.8 of the measured value, and 0.65 to 1.1 for eight in ten. About a quarter of those were measured as diffusivities, which we multiplied by our own heat capacities. For 19 oxide and nitride films the median was 0.8 too, but that range was 0.5 to 1.6, and it predicted the changes between one laboratory's films no better than assuming none. In–Zn and In–Ga–Zn oxides read 0.45 to 0.75, and no oxide of Hf or Zr could be checked. Other temperatures are nearly unchecked, and the cold values can be much lower still, as Si₃N₄'s was at 100 K.", "cautions": ["Some of these results are doubtful; see the notes after them."], "at_300_k_w_per_m_k": 0.657, "along_x_y_and_z_at_300_k_w_per_m_k": [0.642, 0.695, 0.634], "by_temperature_w_per_m_k": {"100 K": 0.354, "150 K": 0.474, "200 K": 0.555, "250 K": 0.614, "300 K": 0.657, "400 K": 0.715, "500 K": 0.75, "600 K": 0.771}, "notes_on_the_results": {"cautions": ["In this cell, some interpolated modes away from Γ are imaginary, and are left out."]}}, "dielectric_response": {"method": "Perturbation theory in r²SCAN+rVV10 by our DFT code, on a shifted 2×2×2 mesh, with the ions' part from the harmonic modes at Γ. One soft mode can dominate that part in a cell.", "known_error": "These weren't themselves checked against measurements. In 356 oxide cells both constants were a median 2% above those of a method in VASP, whose static constant erred by about 25% against measured oxides. That one was 1.6 to 1.8 times too high for five of nine films with much La or Zr, and only 0.4 to 0.6 of the four highest measured constants, those of Nb₂O₅, SrTa₂O₆, LaLuO₃ and a bismuth borate.", "electronic_dielectric_constant": 4.14, "static_dielectric_constant": 21.5, "mean_born_charges_e": {"Nb": 5.94, "O": -2.48, "Si": 3.93, "Ta": 6.57}}, "run_times": ["r²SCAN+rVV10 relaxation, perturbation theory with a field and Allen–Feldman sums in our DFT code (100 atoms): 553 s on 16 vCPUs (AMD EPYC)."]}